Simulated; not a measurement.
{"formula": "CsV3F9", "space_group": "P6/mmm", "property": "orbital make-up of the electronic states", "method": {"name": "r²SCAN+U (U = 1 eV on V), with Löwdin's projections of the states", "program": "our DFT code", "known_error": "In our tests on eleven compounds of Cr to Ni, VASP's U, which acts on other orbitals than our DFT code's, gave the d states 1 to 9 points more of the valence edge, in one made the lowest empty state another band's, and moved the d states' centre up by up to 0.4 eV and the anion's p down by up to 0.6 in the five where those were compared, while another choice of orbitals often changes a share by 10 to 60% of itself."}, "notes": ["Our DFT code projects the states on free atoms' orbitals, made orthogonal by Löwdin's method, and our own script averages over energy, so counts and shares are approximate.", "A shell's centre is the mean energy of the middle 80% of its filled states, over all its element's atoms, and its marks are the means around their 10% and 90% points. Its count includes its share of the bonds, so a formally empty shell has one too.", "What a shell has below the lowest energy that is counted, as in the 2s bands of N, O and F, is left out, so its count can be short.", "Energies are from the Fermi level, and states are counted down to −12 eV, or −17 for Cs 5p. A shell may have gaps between its marks, so its centre is a mean and needn't be a level. Weight in a distant band can pull a mark far out, and the centre too.", "The U lowers the filled states of the shell that it acts on and raises the empty ones, so these figures depend on its size.", "Densities of states are of both spins, and are converged to about 5%, except beside narrow peaks and in dips. Those at the Fermi level are averaged over about 0.1 eV, so beside a steep edge they take in its tail.", "The empty d shell of Cs isn't projected on, though those of Ca, Sr and Ba are. So the other atoms' figures take in part of that weight, and can read up to about a fifth higher than they would beside one of those three.", "The rest of the states lies in shells that aren't named, such as most elements' outer s, or in no orbital, as between the atoms. Most metals' empty p shells aren't projected on, so their neighbours' counts and shares take in part of that weight.", "These states are calculated without spin–orbit coupling, which would split Cs 5p.", "The remaining notes are on the crystal's structure and ground state.", "r²SCAN+U can choose the wrong magnetic order, or give one to a crystal that really has none."], "caution": "The crystal's structure or ground state is in some doubt; see the notes after the results.", "values": {"filled_shells": {"Cs 5p": {"electrons_per_atom": 6.0, "centre_eV": -9.04, "lower_mark_eV": -9.5, "upper_mark_eV": -8.0}, "V 3d": {"electrons_per_atom": 3.1, "centre_eV": -2.72, "lower_mark_eV": -7.5, "upper_mark_eV": -0.5}, "F 2p": {"electrons_per_atom": 5.7, "centre_eV": -6.32, "lower_mark_eV": -7.8, "upper_mark_eV": -5.2}}, "states_at_the_fermi_level_per_eV_per_atom": 0.28, "mean_states_per_eV_per_atom_in_ranges_from_the_fermi_level": {"−1.5 to 0 eV": 0.34, "−0.3 to 0 eV": 0.17, "0 to 0.3 eV": 0.29, "0 to 1.5 eV": 0.1}, "shares_at_the_fermi_level_percent": {"V 3d": 89, "F 2p": 10, "the rest": 1}, "states_at_the_fermi_level_per_eV_per_atom_of_its_element": {"V 3d": 1.08, "F 2p": 0.042}}, "structure": {"cell": {"a": 7.543, "c": 3.92}, "sites": [["Cs", "1a", 0, 0, 0], ["V", "3g", 0.5, 0, 0.5], ["F", "3f", 0.5, 0, 0], ["F", "6m", 0.2031, 0.4062, 0.5]], "relaxed_in": "r²SCAN+U (U = 1 eV on V)", "starting_structure": "a calculated one from the Alexandria database"}, "ground_state": {"method": "r²SCAN+U", "program": "our DFT code", "energy_above_hull_meV_per_atom": 0, "magnetic_order": "ferromagnetic"}, "notes_on_the_results": {"notes": ["Within 1.5 eV of the Fermi level the density of states, per eV and atom and averaged over about 0.1 eV, is highest (0.77) at −1.25 eV. It stays above half of that from −1.38 to −0.83 eV. Within 1.5 eV of the Fermi level it is lowest (0.000) at +1.35 eV.", "The remaining notes are on the crystal's structure and ground state.", "The electrons with a U may settle in several states, and this is the lowest that a search found in this cell.", "The crystal comes out as a metal with its U, which suits insulators: a U favours moments, and an order of charges or orbitals that would open a gap can be missed."]}, "run_times": {"this_property": ["Our DFT code, r²SCAN+U single point with density of states (13 atoms, 324 k-points, 1,700-point k-mesh for the density of states, spin-polarised): 37 s on 16 vCPUs (Intel Xeon)."]}}